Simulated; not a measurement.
{"formula": "MnGe3Cl8", "space_group": "P1", "property": "refractive index and optical absorption", "method": {"name": "r²SCAN+U+rVV10 by independent particles, moved to HSE06's gap, without excitons, local fields, phonons or spin–orbit coupling", "program": "dft", "known_error": "We have no test on magnets, and in our tests on 54 other crystals with direct gaps over 1.2 eV, it missed the refractive index measured below the gap by 3% on average."}, "notes": ["In a magnet one shift for all transitions is crude, and those within an ion's own shell, which colour many such crystals, are missing.", "The onsets share the error of HSE06's gap. We have no test on such magnets, and in our tests on 44 magnetic insulators of 3d metals HSE06 missed the measured gap by 0.7 eV on average.", "The remaining notes are on the crystal's structure and ground state.", "In our tests on five chlorides and bromides, the gap in r²SCAN with a U was up to 1.5 eV too narrow.", "r²SCAN+U+rVV10 can choose the wrong magnetic order, or give one to a crystal that really has none."], "caution": "The crystal's structure or ground state is in some doubt; see the notes after the results.", "structure": {"cell": {"a": 5.213, "b": 7.955, "c": 8.248, "alpha": 107.98, "beta": 95.92, "gamma": 103.91}, "sites": [["Mn", "1a", 0, 0, 0], ["Ge", "1a", 0.4349, 0.8954, 0.6212], ["Ge", "1a", 0.4729, 0.3353, 0.4261], ["Ge", "1a", 0.9953, 0.5604, 0.1867], ["Cl", "1a", 0.0594, 0.0922, 0.32], ["Cl", "1a", 0.1648, 0.3317, 1.0104], ["Cl", "1a", 0.2563, 0.5248, 0.5964], ["Cl", "1a", 0.438, 0.7625, 0.2809], ["Cl", "1a", 0.5007, 1.0056, 0.9677], ["Cl", "1a", 0.6127, 0.233, 0.6495], ["Cl", "1a", 0.8829, 0.8821, 0.6666], ["Cl", "1a", 0.8863, 0.663, 0.9597]], "relaxed_in": "r²SCAN+U+rVV10 (U = 1.7 eV on Mn)", "starting_structure": "a calculated one from the Alexandria database"}, "values": {"refractive_index_at_long_wavelengths": 2.02, "electronic_permittivity": 4.07, "refractive_index_at_589_nm": 2.09, "refractive_index_at_589_nm_by_polarisation": {"at 18° from c": 2.07, "at 50° from b": 2.09, "at 34° from a": 2.12}, "birefringence_at_long_wavelengths": 0.043, "birefringence_at_589_nm": 0.05, "abbe_number": 19, "onset_of_direct_absorption_at_1_per_μm_eV": 3.86, "onset_above_band_gap_eV": 0.0, "onset_of_direct_absorption_at_10_per_μm_eV": 4.01, "direct_absorption_at_589_nm_per_μm": 0, "efficiency_of_an_ideal_solar_cell_0.5_μm_thick_by_direct_absorption_percent": 0.1}, "ground_state": {"method": "r²SCAN+U+rVV10", "program": "dft", "energy_above_hull_meV_per_atom": 47, "magnetic_order": "antiferromagnetic"}, "notes_on_the_results": {"notes": ["Every transition is moved up by 0.58 eV, which makes the least direct gap 3.86 eV, as in HSE06. That is also its band gap.", "The transition across r²SCAN+U+rVV10's least direct gap is allowed: its Kane energy 2|p|²/m is 1.89 eV, as a mean over polarisations.", "Some polarisation reaches 1 per μm at 3.86 eV, and at 4.28 eV all of them do, a spread of 0.42 eV. The first polarisation lies at 19° from a and the last at 47° from c, 85° apart.", "Up to 11 eV, the mean ε₂, smoothed by 0.1 eV, has a peak of 5.7 at 6.3 eV.", "The remaining notes are on the crystal's structure and ground state.", "The crystal's relaxation moved far from the starting structure."]}, "run_times": {"this_property": ["HSE06 single point with band energies (24 atoms, 8 k-points, bands at 4 k-points, spin-polarised): 91 s on 16 vCPUs (Intel Xeon).", "r²SCAN+U+rVV10 single point with independent-particle optics (24 atoms, 64 k-points, 235 bands, k·p interpolation between the k-points, spin-polarised): 5.8 min on 16 vCPUs (Intel Xeon).", "r²SCAN+U+rVV10 single point with independent-particle optics (24 atoms, 64 k-points, 1 k-point for the optics, 59 empty bands, spin-polarised): 4.6 min on 16 vCPUs (Intel Xeon).", "Together these used 3.2 vCPU-hours."]}}